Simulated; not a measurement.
{"material": "amorphous SiO₂/largely crystalline HfO₂ with an oxide layer of 50% Ca and 50% Ta", "family": "dipole layers between amorphous silica and largely crystalline hafnia", "design": {"dopant": "Ta", "codopant": "Ca", "share": 50}, "added_cations_1e14_per_cm2": {"Ca": 3.63, "Ta": 3.63}, "method": "Learned potentials made this structure. NEP89 quenched the two films, and PET-MAD relaxed them, and then, with every mass set to 25 u, melted the middle of the stack at 5000 K, held it at 3200 K for 4.5 ps, cooled it to 1400 K in 9 ps and then to 100 K, and relaxed it. r²SCAN at 500 eV (PAW, Γ point, dipole correction) then relaxed it for up to 12 steps, towards 0.12 eV/Å. Atoms tagged 0 stayed where the potentials put them, and those tagged 2 moved as one body. The undoped stacks' and crystalline oxides' values were calculated beforehand in the DFT code, with the same PAW files. A threshold shift is the vacuum step of a blank, which is the same stack with a layer of HfO₂, less this stack's.", "check_against_measurements": "This method missed its check: for six elements, differences between mean shifts were 0.32 V off, where 0.25 was allowed and predicting no change gives 0.44. That supports a large change's direction, and not its size. The other quantities are unchecked. No measured shift was compared for Ca.", "limits": "There is no silicon channel, gate metal or fixed charge, and the layer was put at the interface by hand. The potentials have no explicit long-range electrostatics. PET-MAD's energies favour large dipoles more than r²SCAN's do, so it probably exaggerates differences between layers. The slab's free faces can set its gap. The melt's height is fixed by an assumed volume for each oxide, which the added thickness mostly repeats.", "note": "This is one small glass. Its step scatters from glass to glass by 0.6 to 1.2 V, depending on the layer, so only the mean of many is a prediction. A state's shares are as the DFT code divides it among the atoms, and another division would give other shares.", "zero_of_the_shifts": "The blank only adds HfO₂ to HfO₂, which should shift nothing, yet its vacuum step lies 0.26 ± 0.05 V from that of the stack with no layer, for an unknown cause. So the zero of these shifts is unsure by about that much, and those from the blank were mostly more negative than the measured ones.", "threshold_shift_of_all_cells_V": {"mean": -0.554, "standard_error": 0.076, "cells": 128, "mean_from_the_stack_with_no_layer": -0.289}, "r2SCAN": {"vacuum_step_hafnia_less_silica_eV": 0.196, "slab_gap_eV": 4.008, "highest_filled_state_shares": {"O": 0.96, "Si": 0.0, "Hf": 0.04, "Ta": 0.0, "Ca": 0.0}, "lowest_empty_state_shares": {"O": 0.5, "Si": 0.09, "Hf": 0.02, "Ta": 0.34, "Ca": 0.05}, "threshold_shift_V": -1.492, "largest_force_left_eV_per_angstrom": 0.079, "dopants": {"Ca": {"effective_coordination_number": 3.76, "oxygen_bond_angstrom": 2.274, "share_of_its_oxygens_on_Si": 0.47, "share_of_its_oxygens_on_Hf": 0.33}, "Ta": {"effective_coordination_number": 4.75, "oxygen_bond_angstrom": 1.912, "share_of_its_oxygens_on_Si": 0.42, "share_of_its_oxygens_on_Hf": 0.37}}, "Si_O_Si_bridges": 42, "oxygens_on_one_Si": 12, "O_O_bonds": 0}, "structure_from_the_learned_potentials": {"cell_angstrom": [10.5, 10.5, 29.0], "elements": "O O Si O O O O Si O O O Si O O O Si O Si Si O O O O O O O Si O Si Si O O O Si O O Si O Si O Si O O O O Si O O Si O Si O O O O Si O O Si O O Si Si O O Si Si O Si Si O O O O Hf O O O O O O O O O Hf Hf O Hf Hf O O Hf O Hf O O O Hf O Hf Hf O O O O O O Hf Hf O O O Hf Hf O O Hf O Hf O O Hf O O O Hf O O O O Hf Hf O Hf O O O Hf O O O O Hf Hf Ta O Ca Ta Ca O O Ca Ca O O O O Ta O O O O O O Ta O", "tags": "1000100110000110010010110010011010101111100110011111001110000100111100112212111222122212111221121121212122212211121212112222122111122211211121211111111111111111111111", "positions_angstrom": [[6.392, 9.134, 9.782], [10.329, 9.98, 5.356], [3.38, 1.358, 6.059], [6.757, 5.049, 8.253], [0.66, 9.32, 9.889], [6.169, 8.656, 5.556], [4.841, 9.188, 7.738], [3.598, 9.48, 11.716], [1.14, 5.176, 15.087], [3.032, 5.545, 5.131], [8.821, 7.913, 5.432], [7.364, 7.682, 6.099], [7.902, 3.769, 6.284], [8.376, 7.547, 10.15], [3.337, 2.075, 10.398], [0.332, 0.782, 6.174], [10.494, 8.426, 7.464], [4.23, 2.107, 9.049], [10.331, 9.633, 8.553], [9.469, 2.91, 8.28], [8.765, 4.16, 10.42], [4.723, 3.605, 8.88], [4.516, 6.212, 9.119], [5.394, 0.96, 9.241], [10.488, 4.592, 6.576], [1.016, 7.548, 5.165], [10.068, 3.586, 9.637], [3.54, 8.05, 5.793], [9.413, 3.357, 6.719], [5.855, 8.03, 13.115], [7.112, 3.789, 12.734], [0.295, 0.471, 7.778], [0.255, 2.576, 10.682], [10.304, 8.426, 5.834], [4.659, 8.288, 12.031], [1.853, 0.997, 5.739], [0.887, 8.349, 11.221], [7.414, 8.381, 12.585], [3.455, 1.967, 12.026], [6.231, 5.0, 10.758], [0.378, 2.114, 12.263], [9.912, 2.078, 5.852], [6.963, 6.157, 5.796], [2.054, 9.149, 12.082], [0.729, 4.634, 9.037], [3.625, 4.202, 5.897], [1.872, 6.428, 7.296], [1.423, 6.97, 10.732], [7.731, 8.569, 9.092], [3.755, 9.52, 10.051], [5.498, 5.008, 9.28], [10.257, 0.711, 12.593], [3.558, 1.579, 7.666], [3.666, 2.724, 5.207], [4.793, 2.266, 18.228], [5.107, 9.878, 9.185], [4.005, 0.429, 12.314], [4.324, 0.111, 5.592], [2.386, 6.914, 5.813], [5.187, 4.408, 6.264], [7.48, 7.823, 7.699], [8.535, 7.503, 11.752], [4.714, 9.126, 6.137], [2.556, 3.998, 7.12], [9.976, 8.225, 12.13], [7.67, 4.665, 11.492], [2.702, 5.142, 15.574], [10.181, 3.308, 13.206], [6.7, 4.818, 6.642], [1.29, 4.928, 7.532], [8.391, 5.973, 12.158], [8.755, 9.8, 8.883], [6.436, 5.707, 23.805], [1.186, 8.461, 22.044], [3.174, 3.515, 18.335], [1.177, 5.733, 21.853], [9.777, 3.001, 16.273], [6.426, 8.436, 16.493], [8.186, 7.314, 18.086], [4.689, 8.463, 22.032], [4.688, 0.488, 21.847], [6.436, 0.457, 23.8], [9.938, 7.071, 19.915], [2.933, 5.708, 23.799], [9.938, 9.581, 22.342], [8.184, 1.744, 23.437], [2.708, 7.04, 19.602], [8.184, 6.993, 23.434], [1.19, 0.471, 19.644], [3.027, 9.988, 20.239], [3.02, 4.61, 20.143], [4.686, 1.746, 23.431], [4.684, 3.211, 22.042], [4.61, 0.723, 19.664], [6.438, 1.858, 20.085], [9.935, 8.146, 23.869], [0.87, 6.977, 17.84], [8.175, 0.737, 19.827], [6.433, 8.148, 23.856], [4.624, 6.112, 19.757], [4.685, 6.998, 23.426], [8.207, 9.966, 18.192], [6.433, 2.898, 23.866], [6.463, 9.827, 20.214], [1.181, 3.208, 22.041], [9.932, 5.704, 23.805], [8.191, 8.458, 22.044], [9.949, 8.499, 18.319], [9.931, 4.328, 22.334], [9.932, 2.896, 23.862], [6.498, 4.565, 20.254], [1.135, 4.215, 18.362], [8.201, 5.959, 19.725], [2.932, 4.329, 22.334], [9.91, 9.772, 20.089], [2.939, 8.147, 23.856], [9.153, 0.702, 16.731], [9.939, 0.455, 23.813], [9.882, 3.183, 18.504], [6.452, 7.069, 19.944], [2.933, 2.897, 23.861], [2.938, 9.58, 22.331], [8.191, 0.482, 21.856], [4.686, 5.733, 21.849], [9.925, 9.398, 16.367], [1.184, 1.744, 23.433], [2.94, 0.456, 23.798], [0.276, 1.303, 17.884], [5.914, 6.456, 13.529], [4.59, 7.662, 18.33], [6.45, 3.317, 18.685], [6.435, 4.329, 22.336], [8.182, 3.204, 22.042], [1.182, 6.995, 23.433], [9.828, 4.55, 20.163], [8.104, 4.594, 18.15], [8.183, 5.732, 21.853], [1.051, 5.815, 19.669], [9.877, 1.89, 20.077], [4.91, 4.801, 18.253], [1.181, 0.486, 21.853], [8.068, 2.02, 18.097], [6.442, 9.58, 22.331], [6.501, 8.588, 18.546], [5.028, 9.725, 16.049], [5.24, 0.932, 15.52], [2.853, 7.437, 9.188], [5.306, 4.605, 13.577], [9.516, 9.722, 13.963], [4.544, 2.963, 12.725], [5.982, 4.076, 15.13], [6.624, 1.845, 14.118], [7.154, 6.136, 16.279], [1.403, 9.329, 18.372], [8.332, 0.808, 14.974], [5.469, 9.063, 14.248], [2.963, 3.786, 16.378], [2.653, 7.89, 17.753], [1.988, 2.206, 12.619], [2.694, 1.832, 19.401], [3.001, 6.461, 16.471], [5.202, 10.177, 18.013], [3.243, 9.157, 16.385], [3.602, 5.167, 14.208], [10.07, 4.192, 14.879], [8.77, 5.422, 14.994]]}, "structure_after_r2SCAN": {"cell_angstrom": [10.5, 10.5, 29.0], "elements": "O O Si O O O O Si O O O Si O O O Si O Si Si O O O O O O O Si O Si Si O O O Si O O Si O Si O Si O O O O Si O O Si O Si O O O O Si O O Si O O Si Si O O Si Si O Si Si O O O O Hf O O O O O O O O O Hf Hf O Hf Hf O O Hf O Hf O O O Hf O Hf Hf O O O O O O Hf Hf O O O Hf Hf O O Hf O Hf O O Hf O O O Hf O O O O Hf Hf O Hf O O O Hf O O O O Hf Hf Ta O Ca Ta Ca O O Ca Ca O O O O Ta O O O O O O Ta O", "tags": "1000100110000110010010110010011010101111100110011111001110000100111100112212111222122212111221121121212122212211121212112222122111122211211121211111111111111111111111", "positions_angstrom": [[6.396, 9.118, 9.777], [10.329, 9.98, 5.356], [3.38, 1.358, 6.059], [6.757, 5.049, 8.253], [0.665, 9.316, 9.88], [6.169, 8.656, 5.556], [4.841, 9.188, 7.738], [3.594, 9.429, 11.711], [1.364, 5.149, 15.132], [3.032, 5.545, 5.131], [8.821, 7.913, 5.432], [7.364, 7.682, 6.099], [7.902, 3.769, 6.284], [8.412, 7.536, 10.13], [3.372, 2.015, 10.387], [0.332, 0.782, 6.174], [10.494, 8.426, 7.464], [4.255, 2.095, 9.043], [10.331, 9.633, 8.553], [9.469, 2.91, 8.28], [8.832, 4.172, 10.394], [4.723, 3.605, 8.88], [4.546, 6.196, 9.174], [5.425, 0.949, 9.205], [10.488, 4.592, 6.576], [1.016, 7.548, 5.165], [10.114, 3.571, 9.629], [3.54, 8.05, 5.793], [9.413, 3.357, 6.719], [5.836, 7.885, 13.047], [7.26, 3.695, 12.682], [0.295, 0.471, 7.778], [0.323, 2.57, 10.66], [10.304, 8.426, 5.834], [4.633, 8.224, 11.99], [1.853, 0.997, 5.739], [0.868, 8.318, 11.19], [7.344, 8.315, 12.49], [3.526, 1.92, 12.014], [6.298, 4.942, 10.753], [0.485, 2.098, 12.234], [9.912, 2.078, 5.852], [6.963, 6.157, 5.796], [2.048, 9.075, 12.074], [0.762, 4.623, 9.031], [3.625, 4.202, 5.897], [1.872, 6.428, 7.296], [1.386, 6.942, 10.675], [7.741, 8.561, 9.096], [3.756, 9.512, 10.042], [5.526, 4.985, 9.307], [10.447, 0.65, 12.496], [3.558, 1.579, 7.666], [3.666, 2.724, 5.207], [5.159, 2.183, 18.227], [5.116, 9.868, 9.187], [3.987, 0.364, 12.322], [4.324, 0.111, 5.592], [2.386, 6.914, 5.813], [5.187, 4.408, 6.264], [7.48, 7.823, 7.699], [8.535, 7.492, 11.743], [4.714, 9.126, 6.137], [2.556, 3.998, 7.12], [9.979, 8.215, 12.123], [7.749, 4.645, 11.48], [2.933, 5.065, 15.604], [10.263, 3.234, 13.215], [6.7, 4.818, 6.642], [1.29, 4.928, 7.532], [8.471, 5.954, 12.145], [8.754, 9.8, 8.874], [6.807, 5.629, 23.81], [1.556, 8.383, 22.049], [3.537, 3.432, 18.335], [1.548, 5.655, 21.858], [10.106, 2.978, 16.29], [6.8, 8.374, 16.467], [8.53, 7.22, 18.102], [5.06, 8.385, 22.037], [5.059, 0.41, 21.852], [6.807, 0.379, 23.805], [10.296, 6.988, 19.944], [3.304, 5.63, 23.804], [10.309, 9.503, 22.347], [8.555, 1.666, 23.442], [3.085, 6.95, 19.61], [8.555, 6.914, 23.439], [1.562, 0.393, 19.655], [3.406, 9.908, 20.231], [3.41, 4.524, 20.13], [5.056, 1.667, 23.436], [5.055, 3.133, 22.047], [4.973, 0.644, 19.673], [6.806, 1.781, 20.101], [10.306, 8.067, 23.874], [1.217, 6.882, 17.87], [8.541, 0.65, 19.843], [6.804, 8.07, 23.861], [5.006, 6.019, 19.755], [5.056, 6.92, 23.431], [8.584, 9.86, 18.206], [6.804, 2.82, 23.871], [6.835, 9.749, 20.212], [1.552, 3.13, 22.046], [10.304, 5.626, 23.81], [8.562, 8.38, 22.049], [10.309, 8.399, 18.359], [10.302, 4.249, 22.339], [10.303, 2.818, 23.867], [6.844, 4.497, 20.252], [1.497, 4.125, 18.4], [8.556, 5.877, 19.742], [3.303, 4.251, 22.339], [10.269, 9.699, 20.103], [3.31, 8.069, 23.86], [9.547, 0.596, 16.778], [10.31, 0.377, 23.818], [10.24, 3.117, 18.522], [6.814, 7.003, 19.96], [3.304, 2.819, 23.866], [3.309, 9.502, 22.336], [8.562, 0.404, 21.861], [5.058, 5.654, 21.854], [10.337, 9.306, 16.402], [1.555, 1.666, 23.438], [3.311, 0.378, 23.803], [0.655, 1.233, 17.879], [5.956, 6.292, 13.313], [4.97, 7.56, 18.309], [6.814, 3.218, 18.706], [6.806, 4.251, 22.341], [8.553, 3.126, 22.047], [1.553, 6.916, 23.438], [10.185, 4.474, 20.165], [8.455, 4.501, 18.166], [8.554, 5.654, 21.858], [1.417, 5.736, 19.688], [10.241, 1.813, 20.077], [5.296, 4.726, 18.22], [1.552, 0.408, 21.858], [8.432, 1.92, 18.104], [6.813, 9.502, 22.336], [6.864, 8.511, 18.557], [5.383, 9.608, 16.058], [5.765, 0.748, 15.405], [2.879, 7.41, 9.204], [5.437, 4.456, 13.557], [10.152, 9.673, 14.048], [4.664, 2.88, 12.644], [6.203, 3.986, 15.101], [7.197, 1.874, 14.206], [7.373, 5.995, 16.382], [1.746, 9.23, 18.421], [8.869, 0.73, 14.968], [5.423, 8.742, 14.303], [3.229, 3.7, 16.383], [3.004, 7.807, 17.776], [2.081, 2.249, 12.616], [3.06, 1.752, 19.403], [3.318, 6.375, 16.476], [5.573, 10.103, 18.011], [3.572, 9.107, 16.455], [3.758, 5.044, 14.194], [10.306, 4.153, 14.884], [8.967, 5.334, 15.018]]}, "run_times": ["melt and quench of 2 cells with the learned potential PET-MAD, 64 runs (166 atoms): 2,098 to 5,606 s each on 4 vCPUs (AMD EPYC, Intel Xeon).", "r²SCAN relaxation, 128 runs (166 atoms): 123 to 838 s each on 16 vCPUs (AMD EPYC, Intel Xeon).", "HSE06 single point, 4 runs (166 atoms): 647 to 908 s each on 16 vCPUs (AMD EPYC, Intel Xeon)."]}